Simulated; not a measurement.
{"formula": "Ca3As2F", "space_group": "C2/c", "property": "electric field gradients and quadrupole couplings", "method": {"name": "r²SCAN", "program": "dft", "known_error": "In our tests on 74 crystals, 83 quadrupole couplings of various elements lay typically 10% from the measured ones, and within 25% four times in five, though small ones can be far off."}, "notes": ["The gradients are for atoms at rest. Vzz is the tensor's principal value of largest size. A coupling is the size of eQVzz/h, for the isotope's tabulated quadrupole moment Q (Stone, IAEA, INDC(NDS)-0833, 2021). A site's number counts its element's sites in the structure's order."], "caution": "Some of these results are doubtful; see the notes after them.", "structure": {"cell": {"a": 6.068, "b": 13.716, "c": 13.84, "beta": 99.65}, "sites": [["Ca", "4e", 0, 0.002, 0.25], ["Ca", "4e", 0, 0.3897, 0.25], ["Ca", "8f", 0.188, 0.3145, 0.8742], ["Ca", "8f", 0.241, 0.086, 0.5194], ["As", "8f", 0.1618, 0.1991, 0.3231], ["As", "8f", 0.2393, 0.1053, 0.9251], ["F", "8f", 0.2139, 0.4968, 0.8359]], "relaxed_in": "r²SCAN", "starting_structure": "a calculated one from the Alexandria database"}, "values": {"sites": {"Ca1": {"Vzz_1e21_V_per_m2": -1.76, "asymmetry": 0.8, "isotope": "43Ca", "quadrupole_coupling_size_MHz": 1.73, "highest_NQR_line_MHz": 0.346}, "Ca2": {"Vzz_1e21_V_per_m2": -2.71, "asymmetry": 0.62, "isotope": "43Ca", "quadrupole_coupling_size_MHz": 2.67, "highest_NQR_line_MHz": 0.55}, "Ca3": {"Vzz_1e21_V_per_m2": 1.98, "asymmetry": 0.74, "isotope": "43Ca", "quadrupole_coupling_size_MHz": 1.95, "highest_NQR_line_MHz": 0.394}, "Ca4": {"Vzz_1e21_V_per_m2": 0.95, "asymmetry": 0.73, "isotope": "43Ca", "quadrupole_coupling_size_MHz": 0.941, "highest_NQR_line_MHz": 0.19}, "As1": {"Vzz_1e21_V_per_m2": 35.1, "asymmetry": 0.08, "Vzz_axis": "towards a neighbouring As", "isotope": "75As", "quadrupole_coupling_size_MHz": 264, "highest_NQR_line_MHz": 132}, "As2": {"Vzz_1e21_V_per_m2": -3.77, "asymmetry": 0.98, "isotope": "75As", "quadrupole_coupling_size_MHz": 28.3, "highest_NQR_line_MHz": 16.3}, "F": {"Vzz_1e21_V_per_m2": 2.08, "asymmetry": 0.78}}}, "ground_state": {"method": "r²SCAN", "program": "dft", "energy_above_hull_meV_per_atom": 66, "magnetic_order": "none"}, "notes_on_the_results": {"notes": ["By Löwdin's projections, As1's p orbital along the axis of Vzz holds 0.95 electrons, and the two across it 1.53 each on average; As2's p orbital along the axis of Vzz holds 1.47 electrons, and the two across it 1.44 each on average. These counts move charge from anions to cations, so they compare only between sites with like neighbours, and to about 0.03 electron. In our tests such counts followed large changes of a gradient, but not always those of about 10%.", "Where the asymmetry is near 1, Vzz's sign and axis say little.", "The remaining notes are on the crystal's structure and ground state.", "At its size, the gap in r²SCAN is typically 20 to 40% too narrow, by our tests, and can be under half the real one."]}, "run_times": {"this_property": ["r²SCAN single point with electric field gradients (24 atoms, 80 k-points): 16 s on 16 vCPUs (AMD EPYC).", "r²SCAN single point (24 atoms, 80 k-points): 30 s on 16 vCPUs (AMD EPYC).", "Together these used 12 vCPU-minutes."]}}